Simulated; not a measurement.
{"formula": "Cs2VSe2S", "space_group": "C2/m", "property": "relaxed structure and formation energy", "method": {"name": "r²SCAN+rVV10", "program": "dft"}, "notes": ["A learned potential took the relaxation's first steps, and DFT finished it. No distortion of lower symmetry was looked for, except any that an order of spins or orbitals brings, so the crystal may be unstable against one.", "The hull is built from a list of measured and predicted phases of these elements, in the same method. Most of those were relaxed by a learned potential and then loosely by DFT, which in a few left the potential's cell as it was.", "In our tests the cohesive energies of 22 transition metals missed by 0.4 eV per atom on average, and a compound carries its elements' errors in proportion.", "A label such as Cs1 counts that element's sites, in the structure's order.", "The formation energy is relative to bcc Cs, bcc V, trigonal Se and orthorhombic S₈.", "Our list of phases has no other structure of this formula, so none was compared."], "caution": "Some of these results are doubtful; see the notes after them.", "structure": {"cell": {"a": 14.086, "b": 7.332, "c": 10.199, "beta": 126.34}, "sites": [["Cs", "4i", 0.0805, 0, 0.348], ["Cs", "4i", 0.2837, 0, 0.179], ["V", "4i", 0.4006, 0, 0.8431], ["Se", "4i", 0.2142, 0, 0.7743], ["Se", "4i", 0.3996, 0, 0.6193], ["S", "4g", 0, 0.2596, 0]], "relaxed_in": "r²SCAN+rVV10", "before_relaxation": {"source": "a calculated one from the Open Quantum Materials Database", "space_group": "C2/m", "cell": {"a": 14.58, "b": 7.48, "c": 10.461, "beta": 127.47}, "sites": [["Cs", "4i", 0.0795, 0, 0.3476], ["Cs", "4i", 0.2958, 0, 0.1866], ["V", "4i", 0.3995, 0, 0.845], ["Se", "4i", 0.2174, 0, 0.7792], ["Se", "4i", 0.3941, 0, 0.6214], ["S", "4g", 0, 0.2635, 0]]}}, "values": {"formation_energy_eV_per_atom": -1.348, "energy_above_hull_meV_per_atom": 9, "cohesive_energy_eV_per_atom": 3.84, "band_gap_eV": 0.91, "gap_is_direct": false, "least_direct_gap_eV": 1.0, "density_g_per_cm3": 3.97, "volume_Å3_per_atom": 35.35, "magnetic_order": "none", "dimensions_of_bonding": 3, "is_polar": false, "nearest_neighbours_Å": {"V–S": 2.23, "V–Se": 2.27, "Cs–Se": 3.56}, "neighbours": {"Cs1": "5 Se at 3.56 to 3.68 Å and 2 S at 3.57 Å", "Cs2": "5 Se at 3.63 to 3.76 Å and 2 S at 3.78 Å", "V": "2 S at 2.23 Å, 2 Se at 2.27 and 2.28 Å and 1 V at 2.73 Å [VS₂Se₂ tetrahedron, angles 104 to 112°]", "Se1": "1 V at 2.28 Å and 5 Cs at 3.56 to 3.69 Å", "Se2": "1 V at 2.27 Å and 5 Cs at 3.62 to 3.76 Å", "S": "2 V at 2.23 Å (76° apart) and 4 Cs (2 at 3.57 and 2 at 3.78 Å)"}, "lowest_mixture_of_other_formulas": [{"formula": "Cs3VSe4", "space_group": "Pnma", "share_of_atoms": 0.667, "formation_energy_eV_per_atom": -1.328, "structure_is_from": "Alexandria"}, {"formula": "Cs3VS4", "space_group": "Pnma", "share_of_atoms": 0.222, "formation_energy_eV_per_atom": -1.453, "structure_is_from": "the Materials Project"}, {"formula": "VS", "space_group": "P6_3/mmc", "share_of_atoms": 0.111, "formation_energy_eV_per_atom": -1.338, "structure_is_from": "the Materials Project"}], "energy_above_that_mixture_meV_per_atom": 9}, "notes_on_the_results": {"notes": ["Through its 2 Se and 2 S, V shares an edge with 1 V. That count leaves out Cs.", "The relaxed crystal is itself among the listed phases, one from OQMD.", "No lower state came from starting with parallel or opposed spins. The first, coarse run had moments, which died in the relaxation.", "The band gap is indirect, from the zone-boundary point k = (0.5, 0.5, −0.5) to Γ. The least direct gap lies at a point near k = (0, 0.43, 0). Here k is in the reciprocal axes of the conventional cell.", "At its size, the gap in r²SCAN+rVV10 is typically 20 to 40% too narrow, by our tests, and can be under half the real one."], "on_the_method": {"known_error": "On compounds with a large volume per atom in our tests, it missed measured formation enthalpies by 0.06 eV per atom and volumes by 1.7% on average. Its competing phases and elements may have used any of our builds. Put on one zero, their energies agreed within 0.13 meV per atom in nine of ten, but about one magnetic run in fifty ended in another state."}}, "run_times": {"relaxation_and_ground_state": ["The learned potential PET-OMat, first guess at the structure, which DFT may not use (12 atoms): 8 s on 4 vCPUs (Intel Xeon).", "r²SCAN+rVV10 single point (12 atoms, 24 k-points, spin-polarised): 3 s on one H100 GPU.", "r²SCAN+rVV10 single point (12 atoms, 128 k-points): 38 s on 4 vCPUs (Intel Xeon Platinum 8488C).", "r²SCAN+rVV10 relaxation, 2 runs (12 atoms, 45 k-points, spin-polarised, 7 steps): 14 to 16 s each on 16 vCPUs (AMD EPYC).", "r²SCAN+rVV10 relaxation (12 atoms, 100 k-points, 2 steps): 32 s on 4 vCPUs (AMD EPYC 9R45).", "r²SCAN+rVV10 single point, 2 runs (12 atoms, 48 k-points, spin-polarised, light settings): 12 to 14 s each on 16 vCPUs (Intel Xeon).", "r²SCAN+rVV10 single point (12 atoms, 48 k-points, light settings): 22 s on 4 vCPUs (Intel Xeon).", "r²SCAN+rVV10 single point with band energies, 2 runs (12 atoms, 60 k-points): 22 s (bands at 58 k-points) and 45 s (bands at 107 k-points) on 4 vCPUs.", "Together these used 26 vCPU-minutes and 3 s of an H100."]}}